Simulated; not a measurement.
{"formula": "Ge(TeO3)2", "space_group": "P2_1/c", "property": "point defect", "of": {"defect": "Te vacancy"}, "method": {"name": "r²SCAN supercell at one k-point, searched from several starting structures in PBEsol, corrected for its size, and set against HSE06's band edges", "program": "VASP 6.6.1, with our DFT code for the band edges and the permittivity, and pydefect 0.10.1 for the correction", "known_error": "This sort of defect wasn't checked systematically, but donors' levels deeper than 0.1 eV were 0.4 eV from measured ones on average, and anion vacancies' 0.6 eV, and localised holes were up to 0.8 eV too deep; formation energies were 0.5 eV off for Schottky and Frenkel pairs, nearly all in halides, and a like calculation of neutral oxygen vacancies was 0.8 eV off."}, "notes": ["Charges from +2 to −4 were calculated, in a supercell of 72 atoms whose images lie 10.5 Å apart. There, at one mean-value k-point, away from Γ, VASP relaxed 50 defect structures with PBEsol, and then, with r²SCAN, the best at each charge that the defect held. A relaxation stops, often at its first step in the second functional, once it is predicted to gain under 4 meV more in the first or 8 meV in the second, and that gain is counted. One that runs out of steps may have up to 50 meV left. The size correction (after Kumagai and Oba) uses a static permittivity of 7.6 to 9.2 by axis.", "The remaining notes are on the crystal's structure and ground state.", "The gap in r²SCAN is typically 20 to 30% too narrow, by our tests."], "caution": "Some of these results are doubtful; see the notes after them.", "values": {"host_band_gap_eV": 5.38, "stable_charges": null, "transition_levels": [{"charges": "+1/0", "above_valence_band_eV": 2.09, "below_conduction_band_eV": 3.29}, {"charges": "0/-1", "above_valence_band_eV": 2.33, "below_conduction_band_eV": 3.05}, {"charges": "-1/-2", "above_valence_band_eV": null, "below_conduction_band_eV": null}, {"charges": "-2/-3", "above_valence_band_eV": null, "below_conduction_band_eV": null}, {"charges": "-3/-4", "above_valence_band_eV": 3.5, "below_conduction_band_eV": 1.88, "kind": "hole localised at the defect"}], "formation_energy_with_fermi_level_at_valence_band_top_eV": {"+1": 3.12, "0": 5.21, "-1": 7.54, "-2": null, "-3": 13.91, "-4": 17.41}, "formation_energy_with_fermi_level_in_mid_gap_eV": 4.85, "growth_for_these_energies": {"favours_the_defect": "most", "chemical_potentials_from_elements_at_0_K_eV": {"Te": -1.03}, "in_equilibrium_with": ["O₂ gas at 1000 K and 1 bar", "solid GeO₂ from the Materials Project"]}, "opposite_growth": {"chemical_potentials_from_elements_at_0_K_eV": {"Te": 0.0}, "in_equilibrium_with": ["elemental Te"], "adds_to_formation_energy_eV": 1.03}, "unpaired_electrons": {"+1": 1, "0": 2, "-1": 1, "-2": 0, "-3": 1, "-4": 0}, "capture_of_a_carrier": {"charge_before": 0, "captures": "electron", "zero_phonon_line_eV": 3.05, "relaxation_energy_eV": 1.87, "mean_phonon_energy_meV": 58, "huang_rhys_factor": 32.5, "classical_barrier_to_nonradiative_capture_eV": 0.19, "emission_peak_if_radiative_eV": 1.18, "emission_width_at_300_K_eV": 0.86}}, "structure": {"cell": {"a": 5.249, "b": 7.129, "c": 8.955, "beta": 124.51}, "sites": [["Ge", "2a", 0, 0, 0], ["Te", "4e", 0.3, 0.1565, 0.7804], ["O", "4e", 0.1867, 0.0877, 0.2383], ["O", "4e", 0.2742, 0.7076, 0.588], ["O", "4e", 0.2882, 0.1477, 0.9887]], "relaxed_in": "r²SCAN", "starting_structure": "a measured one from the Crystallography Open Database"}, "ground_state": {"method": "r²SCAN", "program": "our DFT code", "energy_above_hull_meV_per_atom": 0, "magnetic_order": "none"}, "notes_on_the_results": {"notes": ["Aligned by the mean electrostatic potential, HSE06's valence-band top lies 0.62 eV below r²SCAN's, and its conduction-band bottom 0.30 eV above r²SCAN's, whose gap is 4.46 eV with the supercell's settings. These values leave out spin–orbit coupling, which narrows the ground state's gap by 0.09 eV. Unless it is said below, a deep level stays put while those edges move, so its depth changes by that edge's shift.", "The charges' crossing (−1/−4) lies 3.29 eV above the valence-band top. At the level (−3/−4) the hole is localised on a single O (one with 1 Ge and 1 Te neighbours). Its energy is taken from the orbital that it empties, in the distorted cell with that orbital filled, since r²SCAN would spread it out, and moves with the valence-band top from r²SCAN to HSE06.", "At a charge of −4, its 3 nearest O (at first 1.89 Å away) move about 0.7 Å outwards. At a charge of −1, with one unpaired electron and 96% of the atoms' spin on two O, one O atom nearby moves 1.6 Å, and then has 1 O at 1.32 Å. At a charge of 0, with two unpaired electrons and 95% of the atoms' spin on two O, one O atom nearby moves 1.0 Å towards the site, and then has 1 O at 1.24 Å, while 3 other O atoms move 0.5 to 0.9 Å. At a charge of +1, with one unpaired electron and 96% of the atoms' spin on three O, one O atom nearby moves 2.5 Å, into the empty site, and then has 2 O at 1.34 to 1.39 Å. At a charge of −3 the defect has the localised hole. 85% of its orbital is on one O, with 6% on another O nearby. The first O's bond to Ge, of 1.80 Å, shortens by 0.03 Å, and its bond to Te, of 2.13 Å, lengthens by 0.78 Å. The angle between those two bonds closes from 96° to 83°. A bond breaks between one O and one Te, which part from 2.13 to 2.92 Å.", "At a charge of −2 it or the atoms near it can rearrange, but the best such structure that was found misses being stable by 0.52 eV where it comes nearest: one Ge atom nearby moves 1.1 Å towards the site, and then has 5 O at 1.86 to 1.89 Å, and two O have formed a bond of 1.45 Å.", "At a charge of 0 the defect can capture an electron from the conduction-band bottom, which frees 3.05 eV. The atoms then move, by 6.1 amu^½ Å in mass-weighted distance, and give 1.87 eV to phonons, so the emission peaks at 1.18 eV. Of that relaxation, 0.27 eV is the correction for the cell's size, mostly for the ions' polarisation beyond it. The motion and its forces are only those within the cell. By the forces that set off that motion, the phonons' mean energy is 58 meV, and so the Huang–Rhys factor is 33. That makes the band 0.77 eV wide at half its height in the cold, and 0.86 eV at 300 K. The two states' parabolas cross 0.19 eV up, which is the classical barrier to capture without light. Any error in HSE06's gap passes into these energies. Stiff modes rule the phonons' mean energy, so the Huang–Rhys factor is a lower bound. The electron is taken from its band's edge, though by this method it first traps itself in this crystal, by 0.77 eV, which would lower the zero-phonon line by as much. In our tests in GaN, this method's emission peaks were 0.15 to 0.9 eV too low.", "At a charge of −2 at least one starting structure didn't settle, or rearranged the whole cell, and is left out. At a charge of −2 or above, the vacancy's holes can bond the anions around it in many ways. So further starting structures brought those anions together, or moved one towards the empty site. The most promising new structures, if any, were also relaxed in r²SCAN, and count where it finds them clearly lower. A still lower one isn't ruled out.", "The closed shell at a charge of −2 came out unstable beside a stable open one, from whose structure it wasn't started. So a lower form or spin of it may have been missed, and its energy and levels aren't settled. By this method a hole also traps itself in the perfect crystal, by 0.50 eV, so no more than the rest of its depth binds it to the defect.", "These numbers aren't settled, and are only for information. The charges that came out stable are +1, 0, −1, −3 and −4. With the Fermi level at the valence-band top, the formation energy came out at 11.25 eV at a charge of −2. Counted from the valence-band top, the runs put the level (−1/−3) at 3.19 eV.", "O₂ is taken as no richer than at 1000 K and 1 bar, and all else is at 0 K. With the Fermi level less than 1.03 eV below the conduction-band bottom its energy is below zero, so it would form until it had pushed the Fermi level back.", "The size correction reaches 3.9 eV, so the energy at a charge of −4 is less sure. The charge 0 is stable by only 0.12 eV, which is within this method's error, so it may not be stable at all. Each charge's spin was chosen at a k-point that splits degenerate levels, and in PBEsol unless another came close there, so a higher one may be the true one. Only the nearest neighbours are listed, so longer bonds may be left out. HSE06 often makes so wide a gap too narrow, by a few tenths of an eV or, in the widest, by over 2 eV, so levels may lie further from one edge or both than is given, and one just inside the true gap may be missed. The edges' error also passes into the formation energies of charged states, and of those with a shallow or localised carrier."]}, "run_times": {"this_property": ["Our DFT code, r²SCAN single point (18 atoms, 36 k-points): 9 s on 4 vCPUs (AMD EPYC).", "Our DFT code, HSE06 single point with band energies (18 atoms, 24 k-points, bands at 4 k-points): 73 s on 16 vCPUs (AMD EPYC).", "Our DFT code, r²SCAN single point with band energies (18 atoms, 64 k-points, bands at 4 k-points): 19 s on 4 vCPUs (AMD EPYC).", "Our DFT code, r²SCAN DFPT Γ-point phonons, permittivity and Born charges with their ground state (18 atoms, 36 k-points, further k-points of its own for the field's response): 38 s on 16 vCPUs (AMD EPYC).", "pydefect, finite-size charge corrections, 54 runs: 2 to 4 s each on 4 vCPUs, summing to 2.1 min.", "Its runs, timed or not, include those on the perfect crystal, and any on an element, but not those behind its hull of competing phases."]}}